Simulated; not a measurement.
{"formula": "Au2ZrAl", "space_group": "Fm-3m", "property": "plasma frequency and Fermi velocity", "method": {"name": "r²SCAN", "program": "The DFT code and BoltzTraP2 26.3.1", "known_error": "In our tests on 28 metals, its plasma frequencies missed the measured ones by 13% in the median and were mostly too high, most of all in the magnets Fe and FeSn, at 1.7 and 2.6 times the measured."}, "notes": ["BoltzTraP2 interpolated the bands from 104 irreducible k-points. The sums over the Fermi surface are at 300 K, without spin–orbit coupling. The plasma frequency is Drude's, unscreened. All electrons are taken to have one mean free path λ, which isn't calculated. Correlations that make electrons heavier are left out."], "structure": {"cell": {"a": 6.61}, "sites": [["Au", "8c", 0.25, 0.25, 0.25], ["Zr", "4a", 0, 0, 0], ["Al", "4b", 0.5, 0.5, 0.5]], "relaxed_in": "r²SCAN", "starting_structure": "a calculated one from the Materials Cloud three-dimensional crystals database, as copied in the data set Massive Atomic Diversity"}, "values": {"plasma_frequency_eV": 5.52, "rms_fermi_velocity_1e5_m_per_s": 8.62, "resistivity_times_mean_free_path_1e-16_ohm_m2": 14.0}, "ground_state": {"method": "r²SCAN", "program": "dft", "energy_above_hull_meV_per_atom": 39, "magnetic_order": "none"}, "run_times": {"this_property": ["r²SCAN single point with band energies, 3 runs (4 atoms, 9×9×9 k-mesh): from 6 s (bands at 45 k-points) to 9 s (bands at 320 k-points) on 4 vCPUs (AMD EPYC), summing to 22 s.", "BoltzTraP2, band interpolation and Boltzmann transport, 2 runs (4 atoms, 3 bands): 7 s (45 irreducible k-points) and 8 s (104 irreducible k-points) on 4 vCPUs (Intel Xeon).", "Together these used 2.5 vCPU-minutes."]}}